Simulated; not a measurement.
{"series": "Capture at the (0/-1) level of Sn_Ge in SiGe, ordered as zinc blende (the real alloy is random), alone and with a neighbouring defect", "what_changes": "the neighbour", "about": "These values are gathered from the members' own records, and the series may have further members that aren't given here. A pair of members is compared in the methods that have both. The methods disagree on it if two put it in opposite orders, each by more than any stated margin, and it's otherwise too close to tell if one is within that margin. Signs are counted likewise. A percentage is null where the mean size is within the margin. Agreement between methods doesn't show that they're right.", "quantities": [{"quantity": "the level above the valence band, in eV", "methods_and_checks": ["DFT, in supercells of 120 to 224 sites, with the screened hybrid HSE06, r²SCAN with 1/ε∞ of exact exchange (DD-r²SCAN), the middle-range hybrid HISS and plain r²SCAN. Each has its own band edges and its own curves, along the line between the two charges' minima. A small v is a vacancy. HSE06's levels passed their lab check, missing 55 measured ones, mostly in Si, Ge and GaN, by 0.13 eV on average (10% of the gap), while HISS's and r²SCAN's failed it. HSE06's differences within a host missed by 0.14 eV, nearly their own mean size, its only three in oxides were about 0.4 eV too shallow, and no gate oxide or silicon nitride was checked."], "members": [{"member": "Sn_Ge–v_Ge", "note": "Its own record has further notes. The search for starts, in HSE06 or r²SCAN, met a state well under its own lowest Sn_Ge–v_Ge(0), at this charge or another, in which the host had rearranged further or another defect had formed. That state wasn't taken as a start. The search for starts, in HSE06 or r²SCAN, met a state well under its own lowest Sn_Ge–v_Ge(-1), at this charge or another, in which the host had rearranged further or another defect had formed. That state wasn't taken as a start.", "HSE06": 0.49, "DD-r²SCAN": 0.45, "r²SCAN": 0.31}, {"member": "Sn_Ge–v_Si", "note": "Its own record has further notes.", "HSE06": 0.44, "DD-r²SCAN": 0.43, "HISS": 0.65, "r²SCAN": 0.23}, {"member": "Sn_Ge–H_i", "note": "0 is never the stable charge.", "HSE06": 0.36, "DD-r²SCAN": 0.37, "HISS": 0.54, "r²SCAN": 0.21}, {"member": "Sn_Ge–F_i", "note": "0 is never the stable charge.", "HSE06": 0.08, "DD-r²SCAN": 0.09, "HISS": 0.19}]}, {"quantity": "the mean of the two charges' relaxation energies, in eV", "methods_and_checks": ["DFT, in supercells of 120 to 224 sites, with the screened hybrid HSE06, r²SCAN with 1/ε∞ of exact exchange (DD-r²SCAN), the middle-range hybrid HISS and plain r²SCAN. Each has its own band edges and its own curves, along the line between the two charges' minima. A small v is a vacancy. These missed their lab check: 20 in HSE06, mostly in GaN, were too large by 0.17 eV on average (53% of their mean), as an offset and not a factor, though changes within a host were good to 28%."], "members": [{"member": "Sn_Ge–v_Ge", "note": "Its own record has further notes.", "HSE06": 0.16, "DD-r²SCAN": 0.13, "HISS": 0.19, "r²SCAN": 0.09}, {"member": "Sn_Ge–v_Si", "note": "Its own record has further notes. HISS's rests on an extended curve. In DD-r²SCAN and HISS Sn_Ge–v_Si(-1) changes its electronic state on the way to the conduction band, probably as its remaining hole hops to the carrier's atom.", "HSE06": 0.09, "DD-r²SCAN": 0.09, "HISS": 0.18, "r²SCAN": 0.05}, {"member": "Sn_Ge–H_i", "note": "0 is never the stable charge.", "HSE06": 0.11, "DD-r²SCAN": 0.1, "HISS": 0.14, "r²SCAN": 0.08}, {"member": "Sn_Ge–F_i", "note": "0 is never the stable charge. HSE06's, DD-r²SCAN's and HISS's rest on an extended curve.", "HSE06": 0.14, "DD-r²SCAN": 0.11, "HISS": 0.19}], "agreement": {"margin": 0.03, "all methods": {"on_each_member's_sign": {"agree": 4, "disagree": 0}, "on_each_pair's_order": {"agree": 0, "disagree": 0, "too_close_to_tell": 6}}, "DD-r²SCAN against HSE06": {"on_each_member's_sign": {"agree": 4, "disagree": 0}, "on_each_pair's_order": {"agree": 1, "disagree": 0, "too_close_to_tell": 5}, "mean_difference": -0.0175, "mean_absolute_difference_as_percent_of_the_mean_size": 14.0, "mean_absolute_difference_in_changes_between_members_as_percent_of_their_mean_size": 45.8}, "HISS against HSE06": {"on_each_member's_sign": {"agree": 4, "disagree": 0}, "on_each_pair's_order": {"agree": 1, "disagree": 0, "too_close_to_tell": 5}, "mean_difference": 0.05, "mean_absolute_difference_as_percent_of_the_mean_size": 40.0, "mean_absolute_difference_in_changes_between_members_as_percent_of_their_mean_size": 83.3}, "r²SCAN against HSE06": {"on_each_member's_sign": {"agree": 3, "disagree": 0}, "on_each_pair's_order": {"agree": 1, "disagree": 0, "too_close_to_tell": 2}, "mean_difference": -0.0467, "mean_absolute_difference_as_percent_of_the_mean_size": 38.9, "mean_absolute_difference_in_changes_between_members_as_percent_of_their_mean_size": 57.1}}}, {"quantity": "the classical barrier to capturing an electron, in eV, where the level is in the gap and the curves give one under 2.5", "methods_and_checks": ["DFT, in supercells of 120 to 224 sites, with the screened hybrid HSE06, r²SCAN with 1/ε∞ of exact exchange (DD-r²SCAN), the middle-range hybrid HISS and plain r²SCAN. Each has its own band edges and its own curves, along the line between the two charges' minima. A small v is a vacancy. These missed their lab check: half of 16 in HSE06 were 0.12 to 2.3 eV where the measured activation energy is under 0.09, so a high one doesn't show that the real capture is slow."], "members": [{"member": "Sn_Ge–v_Ge", "note": "Its own record has further notes. HSE06's, DD-r²SCAN's and HISS's rest on an extended curve."}, {"member": "Sn_Ge–v_Si", "note": "Its own record has further notes. HSE06's is 0.5 to 0.9, by where the extension begins. DD-r²SCAN's, HISS's and r²SCAN's rest on an extended curve. In HSE06 the range of the electron's barrier includes an extension from a point at which two orbitals seem to mix, which tends to be too high. In DD-r²SCAN and HISS Sn_Ge–v_Si(-1) changes its electronic state on the way to the conduction band, probably as its remaining hole hops to the carrier's atom."}, {"member": "Sn_Ge–H_i", "note": "0 is never the stable charge. HSE06's, DD-r²SCAN's and HISS's rest on an extended curve."}, {"member": "Sn_Ge–F_i", "note": "0 is never the stable charge."}]}, {"quantity": "the classical barrier to capturing a hole, in eV, where the level is in the gap and the curves give one under 2.5", "methods_and_checks": ["DFT, in supercells of 120 to 224 sites, with the screened hybrid HSE06, r²SCAN with 1/ε∞ of exact exchange (DD-r²SCAN), the middle-range hybrid HISS and plain r²SCAN. Each has its own band edges and its own curves, along the line between the two charges' minima. A small v is a vacancy. These missed their lab check: half of 16 in HSE06 were 0.12 to 2.3 eV where the measured activation energy is under 0.09, so a high one doesn't show that the real capture is slow."], "members": [{"member": "Sn_Ge–v_Ge", "note": "Its own record has further notes. HSE06's is 0.2 to 1.5, by where the extension begins. In HSE06 the range of the hole's barrier includes an extension from a point at which two orbitals seem to mix, which tends to be too high."}, {"member": "Sn_Ge–v_Si", "note": "Its own record has further notes. HSE06's is not found, as the level stops moving."}, {"member": "Sn_Ge–H_i", "note": "0 is never the stable charge. HSE06's and r²SCAN's rest on an extended curve.", "r²SCAN": 0.07}, {"member": "Sn_Ge–F_i", "note": "0 is never the stable charge. HSE06's, DD-r²SCAN's and HISS's rest on an extended curve.", "HSE06": 0.01, "DD-r²SCAN": 0.0, "HISS": 0.0}]}]}